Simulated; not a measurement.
{"material": "amorphous SiO₂/largely crystalline HfO₂ with an oxide layer of 50% Dy and 50% Ra", "family": "dipole layers between amorphous silica and largely crystalline hafnia", "design": {"dopant": "Dy", "codopant": "Ra", "share": 50}, "added_cations_1e14_per_cm2": {"Dy": 3.63, "Ra": 3.63}, "method": "Learned potentials made this structure. NEP89 quenched the two films, and PET-MAD relaxed them, and then, with every mass set to 25 u, melted the middle of the stack at 5000 K, held it at 3200 K for 4.5 ps, cooled it to 1400 K in 9 ps and then to 100 K, and relaxed it. r²SCAN in our DFT code at 500 eV (PAW, Γ point, dipole correction) then relaxed it for up to 12 steps, towards 0.12 eV/Å. Atoms tagged 0 stayed where the potentials put them, and those tagged 2 moved as one body. The undoped stacks' and crystalline oxides' values were calculated beforehand in our DFT code, with the same PAW files. A threshold shift is the vacuum step of a blank, which is the same stack with a layer of HfO₂, less this stack's. The learned potential is poor for open 4f shells, so it melted Y in place of Dy, and only the DFT relaxation tells the two apart. There Dy is trivalent, with its 4f electrons held in the core, so their levels are left out of the gap.", "check_against_measurements": "This method missed its check: for six elements, differences between mean shifts were 0.32 V off, where 0.25 was allowed and predicting no change gives 0.44. That supports a large change's direction, and not its size. The other quantities are unchecked. Measured with Dy alone, in other stacks: about −0.25 V from a 1 nm cap, of which an unknown share reached the interface (Van Elshocht et al., Journal of Vacuum Science and Technology B 27, 209, 2009). No measured shift was compared for Ra.", "limits": "There is no silicon channel, gate metal or fixed charge, and the layer was put at the interface by hand. The potentials have no explicit long-range electrostatics. PET-MAD's energies favour large dipoles more than r²SCAN's do, so it probably exaggerates differences between layers. The slab's free faces can set its gap. The melt's height is fixed by an assumed volume for each oxide, which the added thickness mostly repeats.", "note": "This is one small glass. Its step scatters from glass to glass by 0.6 to 1.2 V, depending on the layer, so only the mean of many is a prediction. A state's shares are as our DFT code divides it among the atoms, and another division would give other shares.", "caution": "Some of these results are doubtful; see the notes after them.", "zero_of_the_shifts": "The blank only adds HfO₂ to HfO₂, which should shift nothing, yet its vacuum step lies 0.26 ± 0.05 V from that of the stack with no layer, for an unknown cause. So the zero of these shifts is unsure by about that much, and those from the blank were mostly more negative than the measured ones.", "threshold_shift_of_all_cells_V": {"mean": -0.805, "standard_error": 0.084, "cells": 126, "mean_from_the_stack_with_no_layer": -0.534}, "r2SCAN": {"vacuum_step_hafnia_less_silica_eV": 0.143, "slab_gap_eV": 3.034, "highest_filled_state_shares": {"O": 0.93, "Si": 0.0, "Hf": 0.04, "Ra": 0.03, "Dy": 0.0}, "lowest_empty_state_shares": {"O": 0.55, "Si": 0.44, "Hf": 0.0, "Ra": 0.0, "Dy": 0.01}, "threshold_shift_V": -1.833, "largest_force_left_eV_per_angstrom": 0.119, "dopants": {"Dy": {"effective_coordination_number": 5.05, "oxygen_bond_angstrom": 2.224, "share_of_its_oxygens_on_Si": 0.47, "share_of_its_oxygens_on_Hf": 0.53}, "Ra": {"effective_coordination_number": 6.25, "oxygen_bond_angstrom": 2.858, "share_of_its_oxygens_on_Si": 0.29, "share_of_its_oxygens_on_Hf": 0.75}}, "Si_O_Si_bridges": 41, "oxygens_on_one_Si": 13, "O_O_bonds": 0}, "structure_from_the_learned_potentials": {"cell_angstrom": [10.5, 10.5, 30.0], "elements": "O O O O O O O O O Si O O Si Si O Si Si Si O O O O O O O Si O O O O O Si O O O O O O O O O O Si Si Si O Si O O O Si O O O Si Si O O Si Si Si O Si O Si Si O O Si O Si Si O Hf O O O O O O O Hf Hf O O O Hf Hf O Hf O O O Hf Hf O Hf O O O Hf O O O O O O Hf O O O O Hf O O Hf O Hf Hf O O O O Hf O Hf O O O O O Hf O Hf Hf O Hf Hf O Hf O Hf O O Ra Ra Ra Dy O O O Dy Ra O O O Dy O O O Dy O", "tags": "100100010010101110101101110110001101111000110010000000101110111110110000222121121221112121122211111112121211212221111122122112111222221221222122111111111111111111", "positions_angstrom": [[1.877, 4.531, 12.128], [7.977, 2.748, 7.064], [0.426, 9.484, 7.647], [3.386, 6.762, 12.14], [2.584, 2.646, 5.937], [4.185, 0.449, 6.398], [9.515, 9.741, 5.46], [1.72, 6.013, 10.086], [2.039, 4.202, 7.963], [7.746, 1.691, 8.26], [0.342, 9.977, 12.763], [6.371, 1.012, 7.803], [1.907, 0.216, 9.3], [0.568, 9.525, 6.02], [7.78, 3.287, 14.438], [5.244, 4.761, 9.813], [1.954, 6.087, 11.698], [9.56, 9.828, 8.434], [6.568, 1.783, 11.918], [1.297, 8.131, 5.523], [8.498, 6.213, 10.286], [2.881, 9.506, 9.573], [8.597, 4.931, 5.823], [8.522, 8.197, 13.145], [7.691, 2.322, 9.72], [1.17, 3.593, 13.243], [0.085, 3.268, 6.435], [7.895, 5.749, 13.587], [4.77, 0.573, 10.4], [8.351, 9.051, 7.679], [9.152, 0.88, 8.264], [5.559, 10.349, 7.056], [10.194, 4.291, 13.696], [0.873, 2.098, 12.699], [2.138, 6.81, 7.698], [1.05, 0.833, 10.449], [9.801, 9.349, 9.913], [8.393, 3.722, 11.882], [5.497, 5.724, 11.111], [9.245, 4.48, 8.407], [2.243, 1.184, 8.089], [7.773, 6.522, 7.774], [7.361, 7.288, 13.854], [4.948, 7.096, 11.768], [9.147, 3.828, 6.898], [1.614, 5.299, 5.64], [4.992, 1.948, 11.368], [8.038, 7.598, 5.437], [1.598, 0.23, 5.687], [6.657, 4.666, 9.034], [1.607, 3.85, 6.445], [4.051, 5.562, 8.957], [10.165, 6.702, 6.803], [6.602, 9.758, 5.916], [7.979, 2.278, 11.289], [1.216, 6.734, 6.363], [1.166, 0.275, 17.97], [5.9, 7.392, 13.048], [4.551, 9.589, 9.779], [2.69, 1.112, 6.52], [8.53, 4.251, 13.439], [0.754, 6.962, 12.327], [0.23, 0.825, 11.928], [4.977, 8.394, 10.771], [2.818, 2.18, 19.949], [8.066, 5.465, 8.954], [4.864, 3.256, 10.325], [9.154, 1.2, 11.654], [8.619, 6.443, 6.401], [5.19, 9.317, 8.288], [2.451, 5.576, 8.711], [8.099, 9.102, 6.067], [5.576, 3.957, 22.746], [4.107, 7.457, 24.133], [2.811, 2.21, 24.508], [1.302, 9.113, 20.845], [5.253, 9.207, 24.558], [1.503, 2.37, 20.831], [9.386, 1.374, 19.59], [8.106, 3.958, 22.556], [6.192, 3.396, 18.623], [6.693, 5.707, 23.036], [1.442, 2.21, 23.033], [6.533, 5.78, 20.859], [0.967, 5.839, 20.821], [2.933, 3.085, 18.652], [1.443, 9.209, 23.031], [9.533, 7.901, 17.155], [0.004, 2.207, 24.56], [4.891, 0.284, 20.663], [7.199, 7.751, 15.388], [2.812, 9.212, 24.505], [2.81, 5.713, 24.507], [4.106, 0.457, 24.136], [5.546, 3.867, 20.364], [0.202, 3.645, 18.08], [5.937, 8.423, 16.982], [3.991, 5.14, 20.241], [2.15, 5.5, 16.904], [9.055, 6.512, 19.479], [0.054, 7.615, 20.427], [2.856, 7.459, 22.548], [6.521, 9.294, 20.99], [5.251, 5.706, 24.558], [3.901, 9.097, 20.52], [8.061, 5.71, 24.512], [6.861, 2.149, 21.002], [7.447, 7.583, 19.978], [0.326, 3.96, 22.746], [5.632, 7.518, 19.005], [0.327, 7.459, 22.745], [0.005, 9.209, 24.558], [9.357, 7.458, 24.138], [3.689, 9.128, 17.488], [4.253, 2.32, 20.828], [10.257, 1.682, 17.69], [0.573, 8.075, 18.458], [2.274, 9.414, 19.031], [4.105, 3.956, 24.136], [8.107, 0.459, 22.554], [8.254, 1.663, 17.125], [8.063, 2.211, 24.513], [8.108, 7.458, 22.554], [2.978, 7.326, 16.72], [8.966, 9.004, 20.38], [6.694, 2.209, 23.038], [9.862, 9.322, 15.91], [6.259, 0.461, 19.167], [6.156, 10.29, 16.44], [2.856, 0.459, 22.55], [5.578, 0.459, 22.746], [9.359, 0.457, 24.137], [0.328, 0.459, 22.742], [1.442, 5.71, 23.032], [8.02, 0.356, 20.431], [5.253, 2.208, 24.563], [6.694, 9.208, 23.036], [6.306, 1.671, 17.462], [5.58, 7.458, 22.745], [9.356, 3.958, 24.14], [8.062, 9.211, 24.511], [4.302, 7.126, 20.431], [2.854, 3.959, 22.552], [0.004, 5.709, 24.561], [2.75, 0.791, 15.651], [9.347, 3.929, 20.306], [4.927, 4.121, 14.468], [9.489, 7.74, 11.236], [4.089, 2.115, 12.636], [2.173, 8.27, 15.212], [2.878, 7.194, 19.019], [0.486, 4.39, 16.002], [8.243, 0.656, 14.693], [3.249, 0.674, 19.453], [10.099, 6.539, 15.859], [4.776, 6.939, 16.178], [0.318, 8.189, 14.25], [5.014, 2.262, 16.112], [2.066, 3.698, 14.564], [0.216, 2.086, 15.826], [2.083, 4.986, 19.026], [7.73, 8.279, 18.004]]}, "structure_after_r2SCAN": {"cell_angstrom": [10.5, 10.5, 30.0], "elements": "O O O O O O O O O Si O O Si Si O Si Si Si O O O O O O O Si O O O O O Si O O O O O O O O O O Si Si Si O Si O O O Si O O O Si Si O O Si Si Si O Si O Si Si O O Si O Si Si O Hf O O O O O O O Hf Hf O O O Hf Hf O Hf O O O Hf Hf O Hf O O O Hf O O O O O O Hf O O O O Hf O O Hf O Hf Hf O O O O Hf O Hf O O O O O Hf O Hf Hf O Hf Hf O Hf O Hf O O Ra Ra Ra Dy O O O Dy Ra O O O Dy O O O Dy O", "tags": "100100010010101110101101110110001101111000110010000000101110111110110000222121121221112121122211111112121211212221111122122112111222221221222122111111111111111111", "positions_angstrom": [[1.72, 4.441, 12.067], [7.977, 2.748, 7.064], [0.426, 9.484, 7.647], [3.276, 6.663, 12.111], [2.584, 2.646, 5.937], [4.185, 0.449, 6.398], [9.515, 9.741, 5.46], [1.676, 5.974, 10.059], [2.039, 4.202, 7.963], [7.746, 1.691, 8.26], [0.121, 9.823, 12.669], [6.371, 1.012, 7.803], [1.887, 0.182, 9.278], [0.568, 9.525, 6.02], [7.647, 3.104, 14.336], [5.235, 4.736, 9.808], [1.833, 6.004, 11.685], [9.56, 9.828, 8.434], [6.479, 1.639, 11.833], [1.297, 8.131, 5.523], [8.498, 6.232, 10.268], [2.834, 9.44, 9.485], [8.597, 4.931, 5.823], [8.311, 8.087, 13.167], [7.648, 2.324, 9.694], [1.034, 3.478, 13.183], [0.085, 3.268, 6.435], [7.699, 5.603, 13.565], [4.635, 0.537, 10.348], [8.351, 9.051, 7.679], [9.152, 0.88, 8.264], [5.559, 10.349, 7.056], [10.045, 4.162, 13.601], [0.8, 1.978, 12.619], [2.138, 6.81, 7.698], [0.98, 0.725, 10.42], [9.731, 9.315, 9.901], [8.23, 3.684, 11.812], [5.455, 5.688, 11.112], [9.245, 4.48, 8.407], [2.243, 1.184, 8.089], [7.773, 6.522, 7.774], [7.187, 7.128, 13.873], [4.829, 7.028, 11.767], [9.147, 3.828, 6.898], [1.614, 5.299, 5.64], [4.911, 1.904, 11.317], [8.038, 7.598, 5.437], [1.598, 0.23, 5.687], [6.657, 4.666, 9.034], [1.607, 3.85, 6.445], [4.051, 5.562, 8.957], [10.165, 6.702, 6.803], [6.602, 9.758, 5.916], [7.881, 2.217, 11.267], [1.216, 6.734, 6.363], [0.967, 0.055, 17.809], [5.729, 7.324, 13.077], [4.486, 9.535, 9.758], [2.69, 1.112, 6.52], [8.38, 4.124, 13.394], [0.641, 6.888, 12.309], [0.111, 0.714, 11.89], [4.876, 8.333, 10.759], [2.605, 1.912, 19.805], [8.066, 5.465, 8.954], [4.854, 3.217, 10.268], [9.049, 1.139, 11.612], [8.619, 6.443, 6.401], [5.19, 9.317, 8.288], [2.451, 5.576, 8.711], [8.099, 9.102, 6.067], [5.33, 3.648, 22.611], [3.86, 7.149, 23.998], [2.565, 1.902, 24.373], [1.05, 8.826, 20.72], [5.007, 8.898, 24.424], [1.281, 2.114, 20.669], [9.094, 1.07, 19.391], [7.86, 3.65, 22.421], [6.087, 3.146, 18.546], [6.447, 5.398, 22.901], [1.196, 1.901, 22.898], [6.403, 5.407, 20.739], [0.677, 5.546, 20.692], [2.765, 2.8, 18.494], [1.197, 8.9, 22.896], [9.17, 7.647, 17.098], [-0.242, 1.898, 24.425], [4.661, 0.012, 20.529], [7.009, 7.51, 15.424], [2.566, 8.903, 24.37], [2.564, 5.404, 24.372], [3.86, 0.148, 24.001], [5.327, 3.598, 20.243], [-0.04, 3.363, 17.951], [5.616, 8.219, 16.963], [3.759, 4.858, 20.119], [1.874, 5.265, 16.855], [8.811, 6.304, 19.204], [-0.19, 7.34, 20.252], [2.61, 7.15, 22.413], [6.268, 9.003, 20.856], [5.005, 5.398, 24.423], [3.64, 8.841, 20.412], [7.814, 5.401, 24.377], [6.598, 1.804, 20.877], [7.174, 7.273, 19.889], [0.08, 3.651, 22.611], [5.339, 7.191, 18.963], [0.081, 7.151, 22.61], [-0.242, 8.9, 24.424], [9.111, 7.15, 24.003], [3.466, 8.833, 17.452], [4.024, 2.042, 20.698], [10.015, 1.405, 17.486], [0.283, 7.908, 18.308], [1.987, 9.193, 18.91], [3.859, 3.648, 24.001], [7.86, 0.15, 22.419], [8.027, 1.37, 16.889], [7.816, 1.902, 24.378], [7.862, 7.149, 22.419], [2.709, 7.076, 16.655], [8.722, 8.688, 20.338], [6.448, 1.9, 22.903], [9.535, 9.111, 15.902], [6.004, 0.165, 19.019], [5.803, 10.045, 16.318], [2.61, 0.15, 22.415], [5.332, 0.15, 22.611], [9.113, 0.148, 24.002], [0.081, 0.15, 22.607], [1.195, 5.402, 22.897], [7.781, 0.05, 20.284], [5.007, 1.899, 24.428], [6.448, 8.9, 22.901], [6.129, 1.433, 17.36], [5.334, 7.149, 22.61], [9.11, 3.649, 24.005], [7.816, 8.902, 24.376], [3.93, 6.869, 20.335], [2.608, 3.65, 22.417], [-0.243, 5.4, 24.426], [2.672, 0.68, 15.62], [9.014, 3.676, 20.128], [4.778, 4.074, 14.492], [9.415, 7.774, 11.306], [4.004, 2.082, 12.572], [1.971, 8.086, 15.16], [2.533, 6.922, 18.939], [0.251, 4.169, 15.921], [7.835, 0.346, 14.478], [3.014, 0.401, 19.335], [9.855, 6.361, 15.759], [4.508, 6.696, 16.104], [0.092, 8.046, 14.317], [4.913, 2.106, 16.02], [1.91, 3.576, 14.508], [0.056, 1.895, 15.68], [1.816, 4.651, 18.936], [7.398, 8.161, 17.997]]}, "notes_on_the_results": {"known_limit": "Where our DFT code holds a lanthanide's 4f shell in the core, it uses pslibrary's PAW files with an added f projector. That projector was set by agreement with VASP, so a repeat in VASP isn't wholly independent. "}, "run_times": ["melt and quench of 2 cells with the learned potential PET-MAD, 64 runs (162 atoms): 3,016 to 5,166 s each on 4 vCPUs (AMD EPYC, Intel Xeon).", "r²SCAN relaxation in our DFT code, 126 runs (162 atoms): 286 to 3,027 s each on 16 vCPUs (AMD EPYC, Intel Xeon).", "HSE06 single point in our DFT code, 4 runs (162 atoms): 567 to 840 s each on 16 vCPUs (AMD EPYC)."]}